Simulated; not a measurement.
{"formula": "Ag2BiGaS4", "space_group": "Pmn2_1", "property": "relaxed structure and formation energy", "method": {"name": "r²SCAN", "program": "dft", "known_error": "On compounds other than oxides and halides in our tests, it missed measured formation enthalpies by 0.06 eV per atom and volumes by 1.6% on average. Its competing phases and elements may have used any of our builds. Put on one zero, their energies agreed within 0.13 meV per atom in nine of ten, but about one magnetic run in fifty ended in another state."}, "notes": ["The values with spin–orbit coupling rest on a further run, with no atom moved. All the others leave it out. In our tests on four compounds of Pb, formation energies lay 0.12 eV per atom below measured enthalpies on average without the coupling, and 0.03 below with it.", "The hull is built from a list of measured and predicted phases of these elements, in the same method. Most of those were relaxed by a learned potential and then loosely by DFT, which in a few left the potential's cell as it was.", "In our tests the cohesive energies of 22 transition metals missed by 0.4 eV per atom on average, and a compound carries its elements' errors in proportion.", "Without spin–orbit coupling, which lowers free atoms of Tl, Pb, Bi and Po, the cohesive energy is too high.", "A label such as S1 counts that element's sites, in the structure's order.", "Our list of phases has no other structure of this formula, so none was compared.", "r²SCAN puts Cu's and Ag's filled d levels too high, so such a compound's gap is typically 0.6 to 1.1 eV too narrow, and can close.", "With spin–orbit coupling a gap in r²SCAN is usually too narrow, so it needn't be nearer the real one than the gap without."], "values": {"formation_energy_eV_per_atom": -0.423, "energy_above_hull_meV_per_atom": 54, "cohesive_energy_eV_per_atom": 3.26, "band_gap_eV": 1.38, "gap_is_direct": false, "least_direct_gap_eV": 1.55, "density_g_per_cm3": 5.38, "volume_Å3_per_atom": 24.01, "magnetic_order": "none", "formation_energy_with_spin_orbit_eV_per_atom": -0.387, "band_gap_with_spin_orbit_eV": 1.17, "least_direct_gap_with_spin_orbit_eV": 1.32, "dimensions_of_bonding": 3, "is_polar": true, "nearest_neighbours_Å": {"Ga–S": 2.25, "Ag–S": 2.54, "Bi–S": 2.6}, "neighbours": {"Ag": "4 S (1 at 2.54, 2 at 2.58 and 1 at 2.60 Å) [AgS₄ tetrahedron, angles 99 to 121°]", "Bi": "4 S (1 at 2.60, 1 at 2.63 and 2 at 2.77 Å) [BiS₄, with angles of 99, 102, 103 and 142°]", "Ga": "4 S (2 at 2.25, 1 at 2.29 and 1 at 2.33 Å) [GaS₄ tetrahedron]", "S1": "1 Ga at 2.29 Å, 2 Ag at 2.58 Å and 1 Bi at 2.63 Å", "S2": "1 Ga at 2.33 Å, 2 Ag at 2.58 Å and 1 Bi at 2.60 Å", "S3": "1 Ga at 2.25 Å, 2 Ag at 2.54 and 2.60 Å and 1 Bi at 2.77 Å"}, "shortest_distances_of_other_pairs_Å": {"Ag–Bi": 3.86, "Ag–Ga": 3.91, "Bi–Ga": 3.96}, "lowest_mixture_of_other_formulas": [{"formula": "AgBiS2", "space_group": "P3_121", "share_of_atoms": 0.5, "formation_energy_eV_per_atom": -0.32, "structure_is_from": "our own calculations"}, {"formula": "AgGaS2", "space_group": "I-42d", "share_of_atoms": 0.5, "formation_energy_eV_per_atom": -0.634, "structure_is_from": "the Materials Project"}], "energy_above_that_mixture_meV_per_atom": 54}, "structure": {"cell": {"a": 8.981, "b": 6.713, "c": 6.372}, "sites": [["Ag", "4b", 0.2525, 0.1904, 0], ["Bi", "2a", 0, 0.2894, 0.478], ["Ga", "2a", 0, 0.6644, 0.9985], ["S", "2a", 0, 0.3396, 0.8871], ["S", "2a", 0, 0.6616, 0.3638], ["S", "4b", 0.2084, 0.8213, 0.8944]], "relaxed_in": "r²SCAN", "before_relaxation": {"source": "a calculated one from the Alexandria database", "space_group": "Pmn2_1", "cell": {"a": 8.813, "b": 6.939, "c": 6.529}, "sites": [["Ag", "4b", 0.2476, 0.1896, 0], ["Bi", "2a", 0, 0.3142, 0.4761], ["Ga", "2a", 0, 0.6738, 0.9923], ["S", "2a", 0, 0.3562, 0.8834], ["S", "2a", 0, 0.6756, 0.3519], ["S", "4b", 0.2124, 0.8315, 0.8855]]}}, "notes_on_the_results": {"notes": ["DFT reaches this structure both by itself and after a learned potential has taken the relaxation's first steps. No distortion of lower symmetry was looked for, except any that an order of spins or orbitals brings, so the crystal may be unstable against one.", "Through its 4 S, Ag shares corners with 4 Ag (Ag–S–Ag 105 to 123°), 4 Bi and 4 Ga. Through its 4 S, Bi shares corners with 8 Ag and 4 Ga. Through its 4 S, Ga shares corners with 8 Ag and 4 Bi.", "The formation energy is relative to fcc Ag, rhombohedral Bi, α-Ga and orthorhombic S₈.", "No moments survive from a start with parallel spins.", "The band gap is indirect, from the zone-boundary point k = (0, 0.5, 0) to a point near k = (0, 0.5, 0.39). The least direct gap lies at a point near k = (0.01, 0.5, 0.4). Here k is in the reciprocal axes of the conventional cell."]}, "run_times": {"relaxation_and_ground_state": ["The learned potential PET-MAD, first guess at the structure, which DFT may not use (16 atoms): 13 s on 4 vCPUs (AMD EPYC).", "r²SCAN single point, 4 runs (16 atoms): from 17 s (3×3×3 k-mesh) to 40 s (24 k-points, spin-polarised) on 4 vCPUs (AMD EPYC), summing to 2.1 min.", "r²SCAN relaxation, 2 runs (16 atoms): 37 s (3×3×3 k-mesh, 9 steps) and 41 s (24 k-points, 5 steps) on 4 vCPUs (AMD EPYC).", "r²SCAN single point with band energies, 3 runs (16 atoms, 24 k-points): from 11 s (bands at 34 k-points) to 16 s (bands at 49 k-points) on 16 vCPUs (AMD EPYC), summing to 43 s.", "r²SCAN+SOC single point with band energies, 2 runs (16 atoms, 3×3×3 k-mesh): 26 s (bands at 12 k-points) and 28 s (with a search for the band edges over many further k-points) on 16 vCPUs (AMD EPYC).", "Together these used 40 vCPU-minutes."]}}